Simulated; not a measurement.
{"material": "amorphous Ge₀.₉Ga₀.₁O₁.₉₅ on 4H-SiC", "family": "amorphous insulators on GaN and silicon carbide", "design": {"channel": "4H-SiC", "host": "Ge", "guest": "Ga", "share": 0.1, "nitrogen": 0}, "what": "one periodic stack of amorphous Ge₀.₉Ga₀.₁O₁.₉₅ and 4H-SiC(0001), with two interfaces", "formula": "Ga4C120Ge33H24O84Si120", "method": "Quenched from the melt with the learned potential PET-MAD, and partly relaxed in r²SCAN with the channel's inner planes held. The barriers use this stack's line-up, HSE06 edges for the channel, and dielectric-dependent PBE0 edges for the vibrating glass. The channel is two mirrored halves, whose backs are capped with hydrogen and face each other across a gap.", "check_against_measurements": {"summary": "Barriers for holes were compared with 18 photoemission values from three groups, mostly of simple oxides on GaN. A change of insulator within one group's values was 0.63 eV off, against 1.03 eV for predicting no change, but among the metal oxides alone it was hardly better than predicting no change. Barriers for electrons failed the same check (1.6 eV off, no better than no change), and oxynitrides, the interface's own dipole and the other properties are unchecked.", "properties": {"barrier for holes": {"bar": "missed, with an error in a change of 0.63 eV, where 0.5 was allowed and predicting no change gives 1.03", "least_change_taken_as_resolved": "0.65 eV"}}, "failed": {"barrier for electrons": "an error in a change of 1.63 eV, against a bar of 0.50 and 1.60 for predicting no change"}}, "known_limit": "Against 12 measured cases on GaN and SiC, ten of this method's conduction edges were within about 0.8 eV, as often high as low. MgO's was about 3 eV too low, and that of an oxide of Al and Ti 1.5 eV too high. So a change in the barrier for electrons between insulators was no better than predicting none.", "caveats": ["By our own rule, a cell is partly crystallised if its cations' strongest Bragg peak is over half a perfect crystal's. Glassy ones have 0.15 to 0.4 of it, and some lie between.", "The hybrid's gaps of these glasses can miss those of real films by about 2 eV either way. Silica's is 9.9 eV against a measured 8.9 (Afanas'ev and Stesmans, 2000), and MgO's barriers on GaN are 2.3 eV for holes and 0.1 for electrons, against a measured 1.2 and 2.8 (Supardan and colleagues, 2019)."], "quench_ps": 14.1, "partly_crystallised": false, "strongest_bragg_peak_of_the_cations": 0.218, "barriers_ev": {"electrons": -0.571, "holes": 4.062}, "r2scan_gap_at_one_k_point_ev": 0.46, "largest_force_left_ev_angstrom": 0.097, "structure_from_learned_potential": {"lattice_angstrom": [[9.228, 5.328, 0.0], [-9.228, 5.328, 0.0], [0.0, 0.0, 46.79]], "sites_fractional": [["Si", 0.9963, 0.4947, 0.5845], ["Si", 0.167, 0.8302, 0.5836], ["Si", 0.0063, 0.9988, 0.5852], ["Si", 0.1667, 0.3395, 0.5863], ["Si", 0.3311, 0.6708, 0.5853], ["Si", 0.3402, 0.1677, 0.5875], ["Si", 0.5009, 0.5029, 0.5874], ["Si", 0.6623, 0.8338, 0.5859], ["Si", 0.5038, 0.0024, 0.5839], ["Si", 0.6692, 0.3341, 0.5854], ["Si", 0.8351, 0.6725, 0.5861], ["Si", 0.8367, 0.1612, 0.5846], ["C", 0.1635, 0.6626, 0.5711], ["C", 0.3349, 0.0008, 0.5721], ["C", 0.1722, 0.1712, 0.5743], ["C", 0.3351, 0.5039, 0.573], ["C", 0.4988, 0.8346, 0.5714], ["C", 0.5016, 0.3354, 0.573], ["C", 0.6663, 0.6681, 0.573], ["C", 0.8354, 0.9951, 0.5721], ["C", 0.6712, 0.168, 0.5716], ["C", 0.8329, 0.5029, 0.5728], ["C", 0.0021, 0.8332, 0.5711], ["C", 0.9992, 0.3308, 0.5712], ["Si", 0.1661, 0.6656, 0.5314], ["Si", 0.3336, 0.0006, 0.5318], ["Si", 0.1682, 0.1679, 0.5328], ["Si", 0.3338, 0.5007, 0.5324], ["Si", 0.4997, 0.8334, 0.5315], ["Si", 0.4999, 0.3338, 0.5325], ["Si", 0.6663, 0.6667, 0.5324], ["Si", 0.8336, 0.9987, 0.5319], ["Si", 0.6676, 0.1671, 0.5316], ["Si", 0.8329, 0.5007, 0.5321], ["Si", 0.9998, 0.8331, 0.5314], ["Si", 0.9999, 0.3328, 0.5315], ["C", 0.1667, 0.5, 0.5185], ["C", 0.3333, 0.8333, 0.5185], ["C", 0.1667, 1.0, 0.5185], ["C", 0.3333, 0.3333, 0.5185], ["C", 0.5, 0.6667, 0.5185], ["C", 0.5, 0.1667, 0.5185], ["C", 0.6667, 0.5, 0.5185], ["C", 0.8333, 0.8333, 0.5185], ["C", 0.6667, 1.0, 0.5185], ["C", 0.8333, 0.3333, 0.5185], ["C", 0.0, 0.6667, 0.5185], ["C", 0.0, 0.1667, 0.5185], ["Si", 0.1667, 0.5, 0.4781], ["Si", 0.3333, 0.8333, 0.4781], ["Si", 0.1667, 1.0, 0.4781], ["Si", 0.3333, 0.3333, 0.4781], ["Si", 0.5, 0.6667, 0.4781], ["Si", 0.5, 0.1667, 0.4781], ["Si", 0.6667, 0.5, 0.4781], ["Si", 0.8333, 0.8333, 0.4781], ["Si", 0.6667, 1.0, 0.4781], ["Si", 0.8333, 0.3333, 0.4781], ["Si", 0.0, 0.6667, 0.4781], ["Si", 0.0, 0.1667, 0.4781], ["C", 0.1667, 0.6667, 0.4646], ["C", 0.3333, 0.0, 0.4646], ["C", 0.1667, 0.1667, 0.4646], ["C", 0.3333, 0.5, 0.4646], ["C", 0.5, 0.8333, 0.4646], ["C", 0.5, 0.3333, 0.4646], ["C", 0.6667, 0.6667, 0.4646], ["C", 0.8333, 0.0, 0.4646], ["C", 0.6667, 0.1667, 0.4646], ["C", 0.8333, 0.5, 0.4646], ["C", 0.0, 0.8333, 0.4646], ["C", 0.0, 0.3333, 0.4646], ["Si", 0.1667, 0.6667, 0.4242], ["Si", 0.3333, 0.0, 0.4242], ["Si", 0.1667, 0.1667, 0.4242], ["Si", 0.3333, 0.5, 0.4242], ["Si", 0.5, 0.8333, 0.4242], ["Si", 0.5, 0.3333, 0.4242], ["Si", 0.6667, 0.6667, 0.4242], ["Si", 0.8333, 0.0, 0.4242], ["Si", 0.6667, 0.1667, 0.4242], ["Si", 0.8333, 0.5, 0.4242], ["Si", 0.0, 0.8333, 0.4242], ["Si", 0.0, 0.3333, 0.4242], ["C", 1.0, 0.5, 0.4109], ["C", 0.1667, 0.8333, 0.4109], ["C", 0.0, 0.0, 0.4109], ["C", 0.1667, 0.3333, 0.4109], ["C", 0.3333, 0.6667, 0.4109], ["C", 0.3333, 0.1667, 0.4109], ["C", 0.5, 0.5, 0.4109], ["C", 0.6667, 0.8333, 0.4109], ["C", 0.5, 1.0, 0.4109], ["C", 0.6667, 0.3333, 0.4109], ["C", 0.8333, 0.6667, 0.4109], ["C", 0.8333, 0.1667, 0.4109], ["Si", 1.0, 0.5, 0.3704], ["Si", 0.1667, 0.8333, 0.3704], ["Si", 0.0, 0.0, 0.3704], ["Si", 0.1667, 0.3333, 0.3704], ["Si", 0.3333, 0.6667, 0.3704], ["Si", 0.3333, 0.1667, 0.3704], ["Si", 0.5, 0.5, 0.3704], ["Si", 0.6667, 0.8333, 0.3704], ["Si", 0.5, 1.0, 0.3704], ["Si", 0.6667, 0.3333, 0.3704], ["Si", 0.8333, 0.6667, 0.3704], ["Si", 0.8333, 0.1667, 0.3704], ["C", 0.1667, 0.6667, 0.357], ["C", 0.3333, 0.0, 0.357], ["C", 0.1667, 0.1667, 0.357], ["C", 0.3333, 0.5, 0.357], ["C", 0.5, 0.8333, 0.357], ["C", 0.5, 0.3333, 0.357], ["C", 0.6667, 0.6667, 0.357], ["C", 0.8333, 0.0, 0.357], ["C", 0.6667, 0.1667, 0.357], ["C", 0.8333, 0.5, 0.357], ["C", 0.0, 0.8333, 0.357], ["C", 0.0, 0.3333, 0.357], ["H", 0.1667, 0.6667, 0.3341], ["H", 0.3333, 0.0, 0.3341], ["H", 0.1667, 0.1667, 0.3341], ["H", 0.3333, 0.5, 0.3341], ["H", 0.5, 0.8333, 0.3341], ["H", 0.5, 0.3333, 0.3341], ["H", 0.6667, 0.6667, 0.3341], ["H", 0.8333, 0.0, 0.3341], ["H", 0.6667, 0.1667, 0.3341], ["H", 0.8333, 0.5, 0.3341], ["H", 0.0, 0.8333, 0.3341], ["H", 0.0, 0.3333, 0.3341], ["Si", 0.0072, 0.5094, 0.9997], ["Si", 0.1699, 0.8398, 0.0022], ["Si", 0.0028, 0.0045, 0.0009], ["Si", 0.1619, 0.3353, 0.9994], ["Si", 0.3361, 0.6734, 0.0016], ["Si", 0.3382, 0.1751, 0.9992], ["Si", 0.495, 0.5065, 0.9983], ["Si", 0.6691, 0.8406, 0.9991], ["Si", 0.4936, 0.0014, 0.9992], ["Si", 0.6679, 0.3383, 0.9987], ["Si", 0.8413, 0.6778, 0.9979], ["Si", 0.8345, 0.1698, 0.9995], ["C", 0.17, 0.6728, 0.0147], ["C", 0.3341, 0.008, 0.0144], ["C", 0.1701, 0.1728, 0.0129], ["C", 0.3299, 0.5019, 0.0135], ["C", 0.503, 0.8396, 0.0138], ["C", 0.5026, 0.3417, 0.0124], ["C", 0.6678, 0.6707, 0.0115], ["C", 0.8353, 0.0045, 0.0136], ["C", 0.666, 0.1693, 0.012], ["C", 0.836, 0.506, 0.0116], ["C", 0.002, 0.8382, 0.0145], ["C", 0.9987, 0.3376, 0.0134], ["Si", 0.1671, 0.6673, 0.0543], ["Si", 0.3336, 0.0018, 0.054], ["Si", 0.1676, 0.1678, 0.0534], ["Si", 0.3326, 0.4998, 0.0537], ["Si", 0.5009, 0.8349, 0.0537], ["Si", 0.5005, 0.335, 0.0532], ["Si", 0.6669, 0.6671, 0.0527], ["Si", 0.8332, 0.0005, 0.0537], ["Si", 0.6664, 0.1669, 0.053], ["Si", 0.8336, 0.5011, 0.0529], ["Si", 0.9998, 0.8338, 0.0541], ["Si", 0.9997, 0.334, 0.0536], ["C", 0.1667, 0.5, 0.0671], ["C", 0.3333, 0.8333, 0.0671], ["C", 0.1667, 1.0, 0.0671], ["C", 0.3333, 0.3333, 0.0671], ["C", 0.5, 0.6667, 0.0671], ["C", 0.5, 0.1667, 0.0671], ["C", 0.6667, 0.5, 0.0671], ["C", 0.8333, 0.8333, 0.0671], ["C", 0.6667, 1.0, 0.0671], ["C", 0.8333, 0.3333, 0.0671], ["C", 0.0, 0.6667, 0.0671], ["C", 0.0, 0.1667, 0.0671], ["Si", 0.1667, 0.5, 0.1076], ["Si", 0.3333, 0.8333, 0.1076], ["Si", 0.1667, 1.0, 0.1076], ["Si", 0.3333, 0.3333, 0.1076], ["Si", 0.5, 0.6667, 0.1076], ["Si", 0.5, 0.1667, 0.1076], ["Si", 0.6667, 0.5, 0.1076], ["Si", 0.8333, 0.8333, 0.1076], ["Si", 0.6667, 1.0, 0.1076], ["Si", 0.8333, 0.3333, 0.1076], ["Si", 0.0, 0.6667, 0.1076], ["Si", 0.0, 0.1667, 0.1076], ["C", 0.1667, 0.6667, 0.1211], ["C", 0.3333, 0.0, 0.1211], ["C", 0.1667, 0.1667, 0.1211], ["C", 0.3333, 0.5, 0.1211], ["C", 0.5, 0.8333, 0.1211], ["C", 0.5, 0.3333, 0.1211], ["C", 0.6667, 0.6667, 0.1211], ["C", 0.8333, 0.0, 0.1211], ["C", 0.6667, 0.1667, 0.1211], ["C", 0.8333, 0.5, 0.1211], ["C", 0.0, 0.8333, 0.1211], ["C", 0.0, 0.3333, 0.1211], ["Si", 0.1667, 0.6667, 0.1614], ["Si", 0.3333, 0.0, 0.1614], ["Si", 0.1667, 0.1667, 0.1614], ["Si", 0.3333, 0.5, 0.1614], ["Si", 0.5, 0.8333, 0.1614], ["Si", 0.5, 0.3333, 0.1614], ["Si", 0.6667, 0.6667, 0.1614], ["Si", 0.8333, 0.0, 0.1614], ["Si", 0.6667, 0.1667, 0.1614], ["Si", 0.8333, 0.5, 0.1614], ["Si", 0.0, 0.8333, 0.1614], ["Si", 0.0, 0.3333, 0.1614], ["C", 1.0, 0.5, 0.1748], ["C", 0.1667, 0.8333, 0.1748], ["C", 0.0, 0.0, 0.1748], ["C", 0.1667, 0.3333, 0.1748], ["C", 0.3333, 0.6667, 0.1748], ["C", 0.3333, 0.1667, 0.1748], ["C", 0.5, 0.5, 0.1748], ["C", 0.6667, 0.8333, 0.1748], ["C", 0.5, 1.0, 0.1748], ["C", 0.6667, 0.3333, 0.1748], ["C", 0.8333, 0.6667, 0.1748], ["C", 0.8333, 0.1667, 0.1748], ["Si", 1.0, 0.5, 0.2152], ["Si", 0.1667, 0.8333, 0.2152], ["Si", 0.0, 0.0, 0.2152], ["Si", 0.1667, 0.3333, 0.2152], ["Si", 0.3333, 0.6667, 0.2152], ["Si", 0.3333, 0.1667, 0.2152], ["Si", 0.5, 0.5, 0.2152], ["Si", 0.6667, 0.8333, 0.2152], ["Si", 0.5, 1.0, 0.2152], ["Si", 0.6667, 0.3333, 0.2152], ["Si", 0.8333, 0.6667, 0.2152], ["Si", 0.8333, 0.1667, 0.2152], ["C", 0.1667, 0.6667, 0.2287], ["C", 0.3333, 0.0, 0.2287], ["C", 0.1667, 0.1667, 0.2287], ["C", 0.3333, 0.5, 0.2287], ["C", 0.5, 0.8333, 0.2287], ["C", 0.5, 0.3333, 0.2287], ["C", 0.6667, 0.6667, 0.2287], ["C", 0.8333, 0.0, 0.2287], ["C", 0.6667, 0.1667, 0.2287], ["C", 0.8333, 0.5, 0.2287], ["C", 0.0, 0.8333, 0.2287], ["C", 0.0, 0.3333, 0.2287], ["H", 0.1667, 0.6667, 0.2516], ["H", 0.3333, 0.0, 0.2516], ["H", 0.1667, 0.1667, 0.2516], ["H", 0.3333, 0.5, 0.2516], ["H", 0.5, 0.8333, 0.2516], ["H", 0.5, 0.3333, 0.2516], ["H", 0.6667, 0.6667, 0.2516], ["H", 0.8333, 0.0, 0.2516], ["H", 0.6667, 0.1667, 0.2516], ["H", 0.8333, 0.5, 0.2516], ["H", 0.0, 0.8333, 0.2516], ["H", 0.0, 0.3333, 0.2516], ["Ge", 0.5241, 0.8574, 0.6479], ["O", 0.8494, 0.4123, 0.8233], ["O", 0.0189, 0.5381, 0.8687], ["O", 0.2771, 0.5105, 0.7262], ["Ge", 0.2113, 0.7375, 0.6455], ["O", 0.3854, 0.4985, 0.7762], ["O", 0.5523, 0.2089, 0.8259], ["O", 0.8408, 0.1659, 0.9644], ["O", 0.3388, 0.8301, 0.9178], ["O", 0.3676, 0.1898, 0.8705], ["O", 0.5355, 0.6899, 0.9169], ["Ge", 0.0537, 0.4007, 0.6439], ["O", 0.9362, 0.8888, 0.7518], ["O", 0.9359, 0.1463, 0.7658], ["Ge", 0.6461, 0.4497, 0.8839], ["O", 0.0486, 0.0609, 0.863], ["Ga", 0.6929, 0.6835, 0.7096], ["O", 0.1615, 0.3609, 0.6207], ["Ge", 0.0363, 0.813, 0.7356], ["O", 0.4638, 0.9948, 0.9653], ["O", 0.1585, 0.8212, 0.6183], ["O", 0.7421, 0.2554, 0.7751], ["O", 0.1528, 0.9531, 0.9231], ["Ga", 0.2467, 0.343, 0.7038], ["O", 0.0719, 0.193, 0.7145], ["Ge", 0.6945, 0.8512, 0.9273], ["O", 0.2164, 0.1569, 0.7663], ["O", 0.0256, 0.9926, 0.6199], ["O", 0.2999, 0.2976, 0.8194], ["O", 0.3538, 0.1859, 0.9636], ["Ge", 0.5238, 0.1712, 0.6378], ["O", 0.0952, 0.6744, 0.7215], ["Ge", 0.3574, 0.3359, 0.8559], ["O", 0.8782, 0.9211, 0.6648], ["O", 0.1682, 0.8397, 0.9675], ["Ge", 0.8499, 0.0672, 0.6525], ["O", 0.3188, 0.4019, 0.6688], ["O", 0.0436, 0.7584, 0.6643], ["O", 0.6822, 0.988, 0.9095], ["Ge", 0.3538, 0.3253, 0.7847], ["O", 0.4696, 0.9765, 0.8636], ["O", 0.9732, 0.2458, 0.6661], ["O", 0.1559, 0.8432, 0.7664], ["Ge", 0.9806, 0.6713, 0.8812], ["O", 0.3313, 0.721, 0.7546], ["O", 0.5116, 0.3039, 0.7754], ["Ge", 0.088, 0.9652, 0.8387], ["O", 0.5912, 0.5477, 0.7402], ["O", 0.5462, 0.3992, 0.9157], ["O", 0.3262, 0.6956, 0.6198], ["Ge", 0.4876, 0.5434, 0.6583], ["O", 0.3689, 0.2822, 0.7187], ["Ga", 0.5077, 0.9686, 0.9015], ["O", 0.3427, 0.6817, 0.9671], ["O", 0.8505, 0.1511, 0.619], ["Ge", 0.9897, 0.2508, 0.9412], ["O", 0.2605, 0.012, 0.8249], ["Ge", 0.2876, 0.109, 0.7308], ["Ge", 0.9379, 0.2162, 0.7306], ["Ge", 0.8864, 0.4322, 0.7877], ["O", 0.6616, 0.3367, 0.9635], ["O", 0.6659, 0.3207, 0.6203], ["O", 0.8761, 0.6938, 0.7137], ["O", 0.5175, 0.0157, 0.6194], ["Ge", 0.3031, 0.9409, 0.94], ["O", 0.0363, 0.6719, 0.9167], ["Ge", 0.3972, 0.598, 0.9416], ["O", 0.8408, 0.6928, 0.621], ["O", 0.9178, 0.2347, 0.8597], ["O", 0.7978, 0.6211, 0.8825], ["O", 0.5029, 0.507, 0.622], ["Ge", 0.5108, 0.2625, 0.9407], ["O", 0.6434, 0.5753, 0.6771], ["Ge", 0.0125, 0.0379, 0.7744], ["O", 0.237, 0.5277, 0.921], ["O", 0.8468, 0.4179, 0.6768], ["O", 0.9899, 0.9718, 0.8087], ["O", 0.869, 0.7063, 0.9635], ["O", 0.5563, 0.1843, 0.6741], ["O", 0.0281, 0.5244, 0.9655], ["O", 0.6742, 0.0084, 0.6646], ["Ge", 0.0845, 0.5461, 0.9297], ["O", 0.1348, 0.5663, 0.6648], ["Ga", 0.9587, 0.5993, 0.6902], ["O", 0.366, 0.1627, 0.6226], ["Ge", 0.9886, 0.8686, 0.9428], ["O", 0.4085, 0.0473, 0.7396], ["O", 0.1483, 0.9639, 0.7131], ["Ge", 0.9573, 0.8386, 0.6434], ["O", 0.223, 0.3594, 0.8712], ["Ge", 0.6561, 0.4356, 0.7513], ["O", 0.1444, 0.328, 0.9643], ["O", 0.5847, 0.7623, 0.726], ["Ge", 0.8737, 0.3712, 0.8588], ["Ge", 0.3384, 0.8904, 0.7621], ["O", 0.6575, 0.3405, 0.7226], ["O", 0.9903, 0.401, 0.729], ["Ge", 0.0481, 0.2092, 0.8782], ["Ge", 0.7167, 0.2685, 0.696], ["O", 0.8547, 0.8545, 0.9182], ["O", 0.5371, 0.4743, 0.8581], ["O", 0.9856, 0.4802, 0.6192], ["O", 0.6434, 0.842, 0.6203], ["O", 0.7685, 0.152, 0.7133], ["O", 0.0717, 0.5189, 0.7792], ["O", 0.0506, 0.8028, 0.8548], ["O", 0.9557, 0.3668, 0.9194], ["O", 0.468, 0.506, 0.9634], ["O", 0.6678, 0.8468, 0.9647], ["O", 0.3695, 0.8697, 0.662], ["Ge", 0.1424, 0.5603, 0.7431], ["Ge", 0.4106, 0.0825, 0.8487], ["O", 0.8173, 0.5356, 0.7705], ["O", 0.474, 0.9797, 0.7882], ["O", 0.7094, 0.3271, 0.8761], ["O", 0.456, 0.1071, 0.9194], ["Ge", 0.4496, 0.6168, 0.7452], ["Ge", 0.5722, 0.1693, 0.7916], ["O", 0.0214, 0.1585, 0.914], ["O", 0.4834, 0.7001, 0.6666], ["O", 0.0058, 0.0076, 0.9663]]}, "structure_after_r2scan": {"lattice_angstrom": [[9.228, 5.328, 0.0], [-9.228, 5.328, 0.0], [0.0, 0.0, 46.79]], "sites_fractional": [["Si", 0.9946, 0.4923, 0.5846], ["Si", 0.1652, 0.8283, 0.584], ["Si", 0.0044, 0.9967, 0.5853], ["Si", 0.165, 0.3366, 0.5862], ["Si", 0.3297, 0.6678, 0.5853], ["Si", 0.3376, 0.1652, 0.5874], ["Si", 0.4988, 0.4994, 0.5872], ["Si", 0.6611, 0.8314, 0.5857], ["Si", 0.5013, 0.9992, 0.5838], ["Si", 0.6673, 0.3315, 0.5855], ["Si", 0.8332, 0.6693, 0.586], ["Si", 0.835, 0.1597, 0.5846], ["C", 0.1623, 0.661, 0.5716], ["C", 0.3327, 0.9982, 0.5722], ["C", 0.1702, 0.1689, 0.5743], ["C", 0.3337, 0.5014, 0.5732], ["C", 0.4971, 0.8318, 0.5715], ["C", 0.5001, 0.333, 0.5731], ["C", 0.6646, 0.6655, 0.5732], ["C", 0.8339, 0.9937, 0.5723], ["C", 0.6693, 0.1656, 0.5718], ["C", 0.8314, 0.5004, 0.573], ["C", 0.0007, 0.8312, 0.5714], ["C", 0.9978, 0.329, 0.5713], ["Si", 0.1658, 0.6653, 0.5315], ["Si", 0.3331, 1.0, 0.5318], ["Si", 0.1679, 0.1675, 0.5326], ["Si", 0.3336, 0.5004, 0.5323], ["Si", 0.4994, 0.8328, 0.5315], ["Si", 0.4997, 0.3334, 0.5324], ["Si", 0.6661, 0.6663, 0.5324], ["Si", 0.8334, 0.9984, 0.5319], ["Si", 0.6674, 0.1667, 0.5316], ["Si", 0.8326, 0.5002, 0.5321], ["Si", 0.9997, 0.8327, 0.5315], ["Si", 0.9996, 0.3325, 0.5315], ["C", 0.1667, 0.5, 0.5185], ["C", 0.3333, 0.8333, 0.5185], ["C", 0.1667, 1.0, 0.5185], ["C", 0.3333, 0.3333, 0.5185], ["C", 0.5, 0.6667, 0.5185], ["C", 0.5, 0.1667, 0.5185], ["C", 0.6667, 0.5, 0.5185], ["C", 0.8333, 0.8333, 0.5185], ["C", 0.6667, 1.0, 0.5185], ["C", 0.8333, 0.3333, 0.5185], ["C", 0.0, 0.6667, 0.5185], ["C", 0.0, 0.1667, 0.5185], ["Si", 0.1667, 0.5, 0.4781], ["Si", 0.3333, 0.8333, 0.4781], ["Si", 0.1667, 1.0, 0.4781], ["Si", 0.3333, 0.3333, 0.4781], ["Si", 0.5, 0.6667, 0.4781], ["Si", 0.5, 0.1667, 0.4781], ["Si", 0.6667, 0.5, 0.4781], ["Si", 0.8333, 0.8333, 0.4781], ["Si", 0.6667, 1.0, 0.4781], ["Si", 0.8333, 0.3333, 0.4781], ["Si", 0.0, 0.6667, 0.4781], ["Si", 0.0, 0.1667, 0.4781], ["C", 0.1667, 0.6667, 0.4646], ["C", 0.3333, 0.0, 0.4646], ["C", 0.1667, 0.1667, 0.4646], ["C", 0.3333, 0.5, 0.4646], ["C", 0.5, 0.8333, 0.4646], ["C", 0.5, 0.3333, 0.4646], ["C", 0.6667, 0.6667, 0.4646], ["C", 0.8333, 0.0, 0.4646], ["C", 0.6667, 0.1667, 0.4646], ["C", 0.8333, 0.5, 0.4646], ["C", 0.0, 0.8333, 0.4646], ["C", 0.0, 0.3333, 0.4646], ["Si", 0.1667, 0.6667, 0.4242], ["Si", 0.3333, 0.0, 0.4242], ["Si", 0.1667, 0.1667, 0.4242], ["Si", 0.3333, 0.5, 0.4242], ["Si", 0.5, 0.8333, 0.4242], ["Si", 0.5, 0.3333, 0.4242], ["Si", 0.6667, 0.6667, 0.4242], ["Si", 0.8333, 0.0, 0.4242], ["Si", 0.6667, 0.1667, 0.4242], ["Si", 0.8333, 0.5, 0.4242], ["Si", 0.0, 0.8333, 0.4242], ["Si", 0.0, 0.3333, 0.4242], ["C", 1.0, 0.5, 0.4109], ["C", 0.1667, 0.8333, 0.4109], ["C", 0.0, 0.0, 0.4109], ["C", 0.1667, 0.3333, 0.4109], ["C", 0.3333, 0.6667, 0.4109], ["C", 0.3333, 0.1667, 0.4109], ["C", 0.5, 0.5, 0.4109], ["C", 0.6667, 0.8333, 0.4109], ["C", 0.5, 1.0, 0.4109], ["C", 0.6667, 0.3333, 0.4109], ["C", 0.8333, 0.6667, 0.4109], ["C", 0.8333, 0.1667, 0.4109], ["Si", 1.0, 0.5, 0.3704], ["Si", 0.1667, 0.8333, 0.3704], ["Si", 0.0, 0.0, 0.3704], ["Si", 0.1667, 0.3333, 0.3704], ["Si", 0.3333, 0.6667, 0.3704], ["Si", 0.3333, 0.1667, 0.3704], ["Si", 0.5, 0.5, 0.3704], ["Si", 0.6667, 0.8333, 0.3704], ["Si", 0.5, 1.0, 0.3704], ["Si", 0.6667, 0.3333, 0.3704], ["Si", 0.8333, 0.6667, 0.3704], ["Si", 0.8333, 0.1667, 0.3704], ["C", 0.1667, 0.6667, 0.357], ["C", 0.3333, 0.0, 0.357], ["C", 0.1667, 0.1667, 0.357], ["C", 0.3333, 0.5, 0.357], ["C", 0.5, 0.8333, 0.357], ["C", 0.5, 0.3333, 0.357], ["C", 0.6667, 0.6667, 0.357], ["C", 0.8333, 0.0, 0.357], ["C", 0.6667, 0.1667, 0.357], ["C", 0.8333, 0.5, 0.357], ["C", 0.0, 0.8333, 0.357], ["C", 0.0, 0.3333, 0.357], ["H", 0.1667, 0.6667, 0.3341], ["H", 0.3333, 0.0, 0.3341], ["H", 0.1667, 0.1667, 0.3341], ["H", 0.3333, 0.5, 0.3341], ["H", 0.5, 0.8333, 0.3341], ["H", 0.5, 0.3333, 0.3341], ["H", 0.6667, 0.6667, 0.3341], ["H", 0.8333, 0.0, 0.3341], ["H", 0.6667, 0.1667, 0.3341], ["H", 0.8333, 0.5, 0.3341], ["H", 0.0, 0.8333, 0.3341], ["H", 0.0, 0.3333, 0.3341], ["Si", 0.0061, 0.5052, 0.9997], ["Si", 0.1679, 0.8356, 0.0027], ["Si", 0.0013, 0.0006, 0.0013], ["Si", 0.1614, 0.3315, 0.0], ["Si", 0.3356, 0.6694, 0.0019], ["Si", 0.3362, 0.1704, 0.9998], ["Si", 0.4946, 0.5021, 0.9989], ["Si", 0.6684, 0.8368, 0.9996], ["Si", 0.4921, 0.9971, 0.9998], ["Si", 0.6667, 0.334, 0.999], ["Si", 0.8398, 0.6734, 0.9985], ["Si", 0.8332, 0.166, 0.0], ["C", 0.1691, 0.6691, 0.0145], ["C", 0.3325, 0.0041, 0.0146], ["C", 0.1687, 0.169, 0.013], ["C", 0.3294, 0.4985, 0.0137], ["C", 0.5024, 0.8362, 0.0138], ["C", 0.5016, 0.3378, 0.0125], ["C", 0.6671, 0.6673, 0.0116], ["C", 0.8343, 0.0013, 0.0137], ["C", 0.6648, 0.1657, 0.0121], ["C", 0.8351, 0.5022, 0.0115], ["C", 0.0007, 0.8349, 0.0147], ["C", 0.998, 0.3345, 0.0135], ["Si", 0.1669, 0.6667, 0.0543], ["Si", 0.3332, 0.001, 0.0542], ["Si", 0.1674, 0.1671, 0.0536], ["Si", 0.3324, 0.4992, 0.0538], ["Si", 0.5008, 0.8343, 0.0538], ["Si", 0.5003, 0.3344, 0.0533], ["Si", 0.6667, 0.6664, 0.0529], ["Si", 0.8331, 0.9999, 0.0538], ["Si", 0.6662, 0.1661, 0.0531], ["Si", 0.8334, 0.5003, 0.0529], ["Si", 0.9996, 0.8334, 0.0542], ["Si", 0.9995, 0.3335, 0.0537], ["C", 0.1667, 0.5, 0.0671], ["C", 0.3333, 0.8333, 0.0671], ["C", 0.1667, 1.0, 0.0671], ["C", 0.3333, 0.3333, 0.0671], ["C", 0.5, 0.6667, 0.0671], ["C", 0.5, 0.1667, 0.0671], ["C", 0.6667, 0.5, 0.0671], ["C", 0.8333, 0.8333, 0.0671], ["C", 0.6667, 1.0, 0.0671], ["C", 0.8333, 0.3333, 0.0671], ["C", 0.0, 0.6667, 0.0671], ["C", 0.0, 0.1667, 0.0671], ["Si", 0.1667, 0.5, 0.1076], ["Si", 0.3333, 0.8333, 0.1076], ["Si", 0.1667, 1.0, 0.1076], ["Si", 0.3333, 0.3333, 0.1076], ["Si", 0.5, 0.6667, 0.1076], ["Si", 0.5, 0.1667, 0.1076], ["Si", 0.6667, 0.5, 0.1076], ["Si", 0.8333, 0.8333, 0.1076], ["Si", 0.6667, 1.0, 0.1076], ["Si", 0.8333, 0.3333, 0.1076], ["Si", 0.0, 0.6667, 0.1076], ["Si", 0.0, 0.1667, 0.1076], ["C", 0.1667, 0.6667, 0.1211], ["C", 0.3333, 0.0, 0.1211], ["C", 0.1667, 0.1667, 0.1211], ["C", 0.3333, 0.5, 0.1211], ["C", 0.5, 0.8333, 0.1211], ["C", 0.5, 0.3333, 0.1211], ["C", 0.6667, 0.6667, 0.1211], ["C", 0.8333, 0.0, 0.1211], ["C", 0.6667, 0.1667, 0.1211], ["C", 0.8333, 0.5, 0.1211], ["C", 0.0, 0.8333, 0.1211], ["C", 0.0, 0.3333, 0.1211], ["Si", 0.1667, 0.6667, 0.1614], ["Si", 0.3333, 0.0, 0.1614], ["Si", 0.1667, 0.1667, 0.1614], ["Si", 0.3333, 0.5, 0.1614], ["Si", 0.5, 0.8333, 0.1614], ["Si", 0.5, 0.3333, 0.1614], ["Si", 0.6667, 0.6667, 0.1614], ["Si", 0.8333, 0.0, 0.1614], ["Si", 0.6667, 0.1667, 0.1614], ["Si", 0.8333, 0.5, 0.1614], ["Si", 0.0, 0.8333, 0.1614], ["Si", 0.0, 0.3333, 0.1614], ["C", 1.0, 0.5, 0.1748], ["C", 0.1667, 0.8333, 0.1748], ["C", 0.0, 0.0, 0.1748], ["C", 0.1667, 0.3333, 0.1748], ["C", 0.3333, 0.6667, 0.1748], ["C", 0.3333, 0.1667, 0.1748], ["C", 0.5, 0.5, 0.1748], ["C", 0.6667, 0.8333, 0.1748], ["C", 0.5, 1.0, 0.1748], ["C", 0.6667, 0.3333, 0.1748], ["C", 0.8333, 0.6667, 0.1748], ["C", 0.8333, 0.1667, 0.1748], ["Si", 1.0, 0.5, 0.2152], ["Si", 0.1667, 0.8333, 0.2152], ["Si", 0.0, 0.0, 0.2152], ["Si", 0.1667, 0.3333, 0.2152], ["Si", 0.3333, 0.6667, 0.2152], ["Si", 0.3333, 0.1667, 0.2152], ["Si", 0.5, 0.5, 0.2152], ["Si", 0.6667, 0.8333, 0.2152], ["Si", 0.5, 1.0, 0.2152], ["Si", 0.6667, 0.3333, 0.2152], ["Si", 0.8333, 0.6667, 0.2152], ["Si", 0.8333, 0.1667, 0.2152], ["C", 0.1667, 0.6667, 0.2287], ["C", 0.3333, 0.0, 0.2287], ["C", 0.1667, 0.1667, 0.2287], ["C", 0.3333, 0.5, 0.2287], ["C", 0.5, 0.8333, 0.2287], ["C", 0.5, 0.3333, 0.2287], ["C", 0.6667, 0.6667, 0.2287], ["C", 0.8333, 0.0, 0.2287], ["C", 0.6667, 0.1667, 0.2287], ["C", 0.8333, 0.5, 0.2287], ["C", 0.0, 0.8333, 0.2287], ["C", 0.0, 0.3333, 0.2287], ["H", 0.1667, 0.6667, 0.2516], ["H", 0.3333, 0.0, 0.2516], ["H", 0.1667, 0.1667, 0.2516], ["H", 0.3333, 0.5, 0.2516], ["H", 0.5, 0.8333, 0.2516], ["H", 0.5, 0.3333, 0.2516], ["H", 0.6667, 0.6667, 0.2516], ["H", 0.8333, 0.0, 0.2516], ["H", 0.6667, 0.1667, 0.2516], ["H", 0.8333, 0.5, 0.2516], ["H", 0.0, 0.8333, 0.2516], ["H", 0.0, 0.3333, 0.2516], ["Ge", 0.5182, 0.8461, 0.6474], ["O", 0.8355, 0.3722, 0.8237], ["O", 0.0068, 0.5114, 0.8678], ["O", 0.2588, 0.4675, 0.7276], ["Ge", 0.2055, 0.7276, 0.6455], ["O", 0.3743, 0.4619, 0.7776], ["O", 0.5376, 0.1721, 0.8263], ["O", 0.8394, 0.1604, 0.9648], ["O", 0.3342, 0.8157, 0.9193], ["O", 0.3544, 0.1573, 0.8709], ["O", 0.5349, 0.681, 0.9174], ["Ge", 0.0444, 0.386, 0.6433], ["O", 0.919, 0.8427, 0.7551], ["O", 0.9209, 0.1075, 0.7641], ["Ge", 0.6357, 0.4214, 0.8842], ["O", 0.0383, 0.0301, 0.8653], ["Ga", 0.6764, 0.6432, 0.711], ["O", 0.1593, 0.3556, 0.6208], ["Ge", 0.0181, 0.7709, 0.737], ["O", 0.4592, 0.9869, 0.9659], ["O", 0.155, 0.8171, 0.6192], ["O", 0.726, 0.2106, 0.7763], ["O", 0.1503, 0.9414, 0.9232], ["Ga", 0.2315, 0.3066, 0.7021], ["O", 0.0585, 0.1564, 0.7133], ["Ge", 0.6949, 0.8402, 0.9279], ["O", 0.2032, 0.1212, 0.7661], ["O", 0.0222, 0.9885, 0.6202], ["O", 0.2865, 0.2604, 0.8198], ["O", 0.3497, 0.1769, 0.964], ["Ge", 0.5185, 0.1646, 0.637], ["O", 0.0794, 0.6367, 0.7223], ["Ge", 0.347, 0.3044, 0.8562], ["O", 0.8751, 0.9111, 0.6647], ["O", 0.1629, 0.8344, 0.9679], ["Ge", 0.845, 0.0545, 0.6513], ["O", 0.3077, 0.3943, 0.6693], ["O", 0.0365, 0.7452, 0.6648], ["O", 0.6814, 0.9771, 0.9101], ["Ge", 0.3406, 0.2869, 0.7852], ["O", 0.4571, 0.9456, 0.8649], ["O", 0.9715, 0.2322, 0.6662], ["O", 0.1383, 0.7997, 0.7678], ["Ge", 0.969, 0.6438, 0.8809], ["O", 0.3137, 0.6798, 0.7559], ["O", 0.4964, 0.2644, 0.7757], ["Ge", 0.0751, 0.9388, 0.8396], ["O", 0.5737, 0.5037, 0.7404], ["O", 0.5352, 0.3786, 0.9155], ["O", 0.3255, 0.6907, 0.6204], ["Ge", 0.4792, 0.5298, 0.6581], ["O", 0.3508, 0.2407, 0.7164], ["Ga", 0.5038, 0.951, 0.903], ["O", 0.342, 0.6739, 0.9672], ["O", 0.8508, 0.1526, 0.6194], ["Ge", 0.9894, 0.2389, 0.9423], ["O", 0.2455, 0.978, 0.8258], ["Ge", 0.2716, 0.0714, 0.7304], ["Ge", 0.9237, 0.1789, 0.7289], ["Ge", 0.8704, 0.3884, 0.7881], ["O", 0.6586, 0.3286, 0.9636], ["O", 0.6625, 0.3159, 0.6206], ["O", 0.861, 0.6566, 0.7143], ["O", 0.5103, 0.0079, 0.6196], ["Ge", 0.2997, 0.9301, 0.9407], ["O", 0.037, 0.6566, 0.9155], ["Ge", 0.3973, 0.5891, 0.9424], ["O", 0.8379, 0.6862, 0.6211], ["O", 0.9096, 0.2058, 0.8608], ["O", 0.7866, 0.5923, 0.8839], ["O", 0.4967, 0.4973, 0.622], ["Ge", 0.5059, 0.2477, 0.9416], ["O", 0.6246, 0.5427, 0.6779], ["Ge", 0.9982, 0.0028, 0.7745], ["O", 0.239, 0.5169, 0.9212], ["O", 0.8349, 0.3915, 0.6775], ["O", 0.9827, 0.9619, 0.8101], ["O", 0.8677, 0.6987, 0.9639], ["O", 0.5452, 0.1656, 0.6734], ["O", 0.0265, 0.5169, 0.9653], ["O", 0.6701, 0.9994, 0.6638], ["Ge", 0.0862, 0.5339, 0.9299], ["O", 0.1223, 0.5536, 0.6651], ["Ga", 0.9564, 0.5758, 0.6884], ["O", 0.361, 0.1584, 0.6228], ["Ge", 0.9882, 0.8604, 0.9436], ["O", 0.3888, 0.0065, 0.7403], ["O", 0.1264, 0.9237, 0.7148], ["Ge", 0.9567, 0.8315, 0.643], ["O", 0.2143, 0.3303, 0.8716], ["Ge", 0.6417, 0.3946, 0.7512], ["O", 0.1444, 0.3215, 0.9647], ["O", 0.5687, 0.7216, 0.7283], ["Ge", 0.8636, 0.3406, 0.8598], ["Ge", 0.3204, 0.8504, 0.7628], ["O", 0.6376, 0.2902, 0.7238], ["O", 0.9741, 0.3625, 0.7291], ["Ge", 0.0398, 0.1818, 0.8796], ["Ge", 0.7044, 0.2366, 0.6952], ["O", 0.853, 0.8409, 0.9185], ["O", 0.5269, 0.4413, 0.8576], ["O", 0.9833, 0.4755, 0.6195], ["O", 0.6436, 0.8399, 0.6203], ["O", 0.7548, 0.118, 0.7124], ["O", 0.0552, 0.4739, 0.7793], ["O", 0.0254, 0.7692, 0.8533], ["O", 0.9591, 0.3543, 0.9194], ["O", 0.4675, 0.4978, 0.9638], ["O", 0.6675, 0.8409, 0.9649], ["O", 0.3634, 0.854, 0.6631], ["Ge", 0.125, 0.5197, 0.7433], ["Ge", 0.3961, 0.0482, 0.8495], ["O", 0.802, 0.4916, 0.7707], ["O", 0.4549, 0.9398, 0.7889], ["O", 0.6989, 0.2978, 0.8768], ["O", 0.4543, 0.0937, 0.9199], ["Ge", 0.4292, 0.5768, 0.7464], ["Ge", 0.5561, 0.1292, 0.7922], ["O", 0.0179, 0.1407, 0.9157], ["O", 0.4907, 0.6938, 0.6668], ["O", 0.0031, 0.0005, 0.9664]]}, "definitions": "The barrier for holes is the channel's valence edge less the insulator's, and that for electrons is the insulator's conduction edge less the channel's. By our own rule, the glass's valence edge passes over one filled level for every 20 anions, which in oxides usually puts it 0.2 to 0.7 eV under the highest, and with nitrogen can put it further. Its conduction edge passes over up to as many empty levels that are spread over fewer than ten atoms.", "run_times": ["r²SCAN and HSE06 on the channel's crystal (8 atoms): 8 s on 16 vCPUs (Intel Xeon).", "melt, quench and vibrations of the glass with PET-MAD, 6 runs (115 atoms): 2,161 to 2,364 s each on 4 vCPUs (AMD EPYC).", "r²SCAN relaxation of the glass in the DFT code, 6 runs (115 atoms): 174 to 769 s each on 16 vCPUs (AMD EPYC, Intel Xeon).", "levels of the glass in the DFT code, once with HSE06 and twice with dielectric-dependent PBE0, 6 runs (115 atoms): 509 to 985 s each on 16 vCPUs (AMD EPYC, Intel Xeon).", "melt and quench of the insulator on the channel with PET-MAD, 10 runs (289 atoms): 1,034 to 2,108 s each on 16 vCPUs (AMD EPYC, Intel Xeon).", "r²SCAN relaxation of the stack in the DFT code, 10 runs (385 atoms): 196 to 466 s each on 16 vCPUs (AMD EPYC, Intel Xeon)."]}